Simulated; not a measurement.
{"formula": "CaPtGe2", "space_group": "Cmcm", "property": "optical response and colour of a metal", "method": {"name": "r²SCAN", "program": "dft", "known_error": "In our tests on 21 metals, its reflectance near 633 nm missed the measured one by 4 percentage points in the median, but by 19 to 28 in copper, TiN and AuAl₂, and in an earlier test by 38 in VN."}, "notes": ["The spectrum is that of independent particles, without local fields or spin–orbit coupling. The free electrons' damping isn't calculated, but taken as 0.1 eV. The transitions between bands are smeared by 0.1 eV, and their lifetimes, which would smooth peaks and dips, are left out.", "A reflectance is a flat surface's at normal incidence, and the colour is that of its mirror reflection in daylight. They and ε are means over polarisations. The film is free-standing and has that mean ε, and the sunlight is AM1.5G. The sphere is far smaller than the wavelength, and a value for a range is a mean over photon energy.", "The lowest plasmon is taken as the first energy at which ε₁ rises through zero with an ε₂ under 2, or under 5 if that zero is sharp. The strongest peak of energy loss can lie far higher. Over 8 eV ε₁ often grazes zero, so the plasmon can be many eV wide, and another zero could have counted. Its energy hasn't been tested against measurement."], "structure": {"cell": {"a": 4.446, "b": 15.975, "c": 8.866}, "sites": [["Ca", "4a", 0, 0, 0], ["Ca", "4c", 0, 0.2012, 0.25], ["Pt", "8f", 0, 0.3511, 0.4993], ["Ge", "4c", 0, 0.4211, 0.25], ["Ge", "4c", 0, 0.5738, 0.25], ["Ge", "8f", 0, 0.1967, 0.6017]], "relaxed_in": "r²SCAN", "starting_structure": "a calculated one from the Open Quantum Materials Database"}, "values": {"unscreened_plasma_energy_of_free_electrons_eV": 3.81, "least_unscreened_plasma_energy_over_polarisations_eV": 2.89, "polarisation_of_plasmon_and_onset": "along a", "lowest_plasmon_eV": 14.71, "interband_onset_eV": null, "reflectance_percent": {"450 nm": 43, "550 nm": 47, "633 nm": 49, "650 nm": 50}, "permittivity_at_633_nm": {"ε1": 0.4, "ε2": 16}, "interband_ε2": {"0.5 eV": 26, "0.75 eV": 28, "1 eV": 30, "1.25 eV": 26, "1.5 eV": 22, "2 eV": 15, "3 eV": 11, "5 eV": 8.4}, "colour_CIELAB": {"L*": 74, "a*": 1, "b*": 5, "C*": 5}, "sunlight_absorbed_by_an_opaque_piece_percent": 47, "daylight_through_a_10_nm_film_percent": 32, "width_of_hyperbolic_range_eV": 0.0, "absorption_of_a_small_sphere_in_water_um2_per_um3": {"400 to 700 nm": 16, "700 to 1350 nm": 6.7}, "mean_interband_ε2_from_800_to_2500_nm": 27}, "ground_state": {"method": "r²SCAN", "program": "dft", "energy_above_hull_meV_per_atom": 0, "magnetic_order": "none"}, "notes_on_the_results": {"notes": ["The DFT code found the electrons' ground state again for the spectrum, with its own PAW datasets, at the structure that an earlier build had relaxed. The spectrum's ε₁ includes, at each photon energy, the part from the empty bands above those that are summed, and from the atoms' cores where their datasets allow that.", "The free electrons' plasma energy is 3.81 eV (4.7 along a, 3.6 along b and 2.9 along c). The plasmon is given for light polarised along a, where the crystal conducts best. That polarisation's ε₁ first rises through zero at 1.41 eV, but with an ε₂ of 11 that is too damped to count as a plasmon. The lowest zero that is sharp, or has little loss, is the plasmon at 14.71 eV.", "For light polarised along a, the ε₂ of the transitions between bands is already over 1 at 0.3 eV, the lowest energy that is looked at, so no onset is given. A clear window, in which it stays under 1 just above the plasmon, is looked for only where the plasmon lies under 5 eV.", "At 633 nm, by axis, ε is 3.7 + 13i along a, −5.7 + 19i along b and 3.2 + 14i along c. Depending on the polarisation, it reflects 43% along a, 60% along b and 45% along c, a contrast of 17 points.", "The absorption of a small sphere of it in water has no strong, clear peak between 0.5 and 5 eV, but rises to 58 μm² per μm³ by 5 eV. The sphere's plasmon needs ε₁ near −3.5 and a small ε₂.", "From 1.42 eV to 3.68 eV, ε₁ is negative for one polarisation and positive for another, and that is the widest of several such stretches. But to count as hyperbolic it has to be larger in size than ε₂ in both, and no such range is 0.05 eV wide. Within that stretch it comes nearest at 2.42 eV, where ε is 3.6 + 9.5i along a, −4.9 + 13i along b and 4.5 + 14i along c.", "ε₁ only grazes zero at the plasmon of 14.71 eV, so a small change in ε₁ would remove that crossing. At energies just above the plasmon it stays under 0.01, and it turns negative again at 14.84 eV. Its widest positive stretch after that is from 15.82 eV to the spectrum's end, at 24.00 eV."]}, "run_times": {"this_property": ["r²SCAN single point with independent-particle optics (16 atoms, 240 k-points, 133 empty bands, k·p interpolation between 60 of the k-points): 32 s on 16 vCPUs (Intel Xeon)."]}}